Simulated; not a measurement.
{"formula": "Sr2GaO3Br", "space_group": "P4/nmm", "property": "electric field gradients and quadrupole couplings", "method": {"name": "r²SCAN+rVV10", "program": "dft", "known_error": "In our tests on 74 crystals, 83 quadrupole couplings of various elements lay typically 10% from the measured ones, and within 25% four times in five, though small ones can be far off."}, "notes": ["The gradients are for atoms at rest. Vzz is the tensor's principal value of largest size. A coupling is the size of eQVzz/h, for the isotope's tabulated quadrupole moment Q (Stone, IAEA, INDC(NDS)-0833, 2021). A site's number counts its element's sites in the structure's order.", "The remaining notes are on the crystal's structure and ground state.", "The gap in r²SCAN+rVV10 is typically 20 to 30% too narrow, by our tests."], "structure": {"origin_choice": 2, "cell": {"a": 3.88, "c": 15.373}, "sites": [["Sr", "2c", 0.25, 0.25, 0.0883], ["Sr", "2c", 0.25, 0.25, 0.321], ["Ga", "2c", 0.25, 0.25, 0.8084], ["O", "2c", 0.25, 0.25, 0.9299], ["O", "4f", 0.75, 0.25, 0.215], ["Br", "2c", 0.25, 0.25, 0.5863]], "relaxed_in": "r²SCAN+rVV10", "starting_structure": "a calculated one, made by putting other elements into a structure from the Materials Project or the Crystallography Open Database and relaxing it with the learned potential PET-OMat"}, "values": {"sites": {"Sr1": {"Vzz_1e21_V_per_m2": -5.01, "asymmetry": 0.0, "isotope": "87Sr", "quadrupole_coupling_size_MHz": 36.9, "highest_NQR_line_MHz": 6.15}, "Sr2": {"Vzz_1e21_V_per_m2": -0.3, "asymmetry": 0.0, "isotope": "87Sr", "quadrupole_coupling_size_MHz": 2.22, "highest_NQR_line_MHz": 0.371}, "Ga": {"Vzz_1e21_V_per_m2": 1.14, "asymmetry": 0.0, "isotope": "69Ga", "quadrupole_coupling_size_MHz": 4.72, "highest_NQR_line_MHz": 2.36}, "O1": {"Vzz_1e21_V_per_m2": 3.93, "asymmetry": 0.0, "isotope": "17O", "quadrupole_coupling_size_MHz": 2.43, "highest_NQR_line_MHz": 0.73}, "O2": {"Vzz_1e21_V_per_m2": 8.92, "asymmetry": 0.45, "isotope": "17O", "quadrupole_coupling_size_MHz": 5.52, "highest_NQR_line_MHz": 1.6}, "Br": {"Vzz_1e21_V_per_m2": 2.1, "asymmetry": 0.0, "Vzz_axis": "along c (towards a neighbouring Ga)", "isotope": "79Br", "quadrupole_coupling_size_MHz": 15.7, "highest_NQR_line_MHz": 7.84}}}, "ground_state": {"method": "r²SCAN+rVV10", "program": "dft", "energy_above_hull_meV_per_atom": 0, "magnetic_order": "none"}, "notes_on_the_results": {"notes": ["By Löwdin's projections, Br's p orbital along the axis of Vzz holds 1.78 electrons, and the two across it 1.78 each on average. These counts move charge from anions to cations, so they compare only between sites with like neighbours, and to about 0.03 electron. In our tests an imbalance of under 0.2 electron followed the gradient poorly."]}, "run_times": {"this_property": ["r²SCAN+rVV10 single point with electric field gradients (14 atoms, 196 k-points): 18 s on 4 vCPUs (Intel Xeon).", "r²SCAN+rVV10 single point (14 atoms, 196 k-points): 30 s on 4 vCPUs (Intel Xeon).", "Together these used 3.2 vCPU-minutes."]}}